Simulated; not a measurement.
{"formula": "Mg2Co2In", "space_group": "P4/mbm", "property": "relaxed structure and formation energy", "method": {"name": "r²SCAN", "program": "dft", "known_error": "On alloys and other crystals with few anions or none in our tests, it missed measured formation enthalpies by 0.05 eV per atom and volumes by 1.5% on average. Its competing phases and elements may have used any of our builds. Put on one zero, their energies agreed within 0.13 meV per atom in nine of ten, but about one magnetic run in fifty ended in another state."}, "notes": ["A learned potential took the relaxation's first steps, and DFT finished it. No distortion of lower symmetry was looked for, except any that an order of spins or orbitals brings, so the crystal may be unstable against one.", "The hull is built from a list of measured and predicted phases of these elements, in the same method. Most of those were relaxed by a learned potential and then loosely by DFT, which in a few left the potential's cell as it was.", "In our tests the cohesive energies of 22 transition metals missed by 0.4 eV per atom on average, and a compound carries its elements' errors in proportion.", "The formation energy is relative to hcp Mg, ferromagnetic fcc Co (lower in r²SCAN than its usual form) and tetragonal In.", "Our list of phases has no other structure of this formula, so none was compared.", "r²SCAN puts the magnetic metals Cr, Fe and Co too low in energy beside many of their compounds, so one that has been made can seem unstable, most of all where that element is among its competing phases. In our tests, the formation energies of CoSb, Co₂P, Zr₂Co, HfCo₂, FeGe, FeSi and Cr₃Si lay about 0.1 to 0.2 eV per atom above measured ones, but those of Pt's alloys with Cr or Fe (CrPt₃, FePt, FePt₃ and Fe₃Pt) lay about as far below.", "Its gap is called direct or indirect in the zone of the magnetic cell, which is twice as large as the crystal's primitive cell and folds its bands.", "r²SCAN can choose the wrong magnetic order, or give one to a crystal that really has none."], "caution": "Some of these results are doubtful; see the notes after them.", "values": {"formation_energy_eV_per_atom": 0.082, "energy_above_hull_meV_per_atom": 160, "cohesive_energy_eV_per_atom": 2.97, "band_gap_eV": 0.07, "gap_is_direct": false, "least_direct_gap_eV": 0.32, "density_g_per_cm3": 5.53, "volume_Å3_per_atom": 16.88, "magnetic_order": "antiferromagnetic", "kind_of_order_is_decided_in_this_method": true, "net_moment_μB_per_formula_unit": 0.0, "dimensions_of_bonding": 3, "is_polar": false, "nearest_neighbours_Å": {"Co–Co": 2.2, "Co–In": 2.54, "Mg–Co": 2.78}, "neighbours": {"Mg": "6 Co (4 at 2.78 and 2 at 2.82 Å), 5 Mg (1 at 3.01 and 4 at 3.37 Å) and 4 In at 3.15 Å", "Co": "1 Co at 2.20 Å, 2 In at 2.54 Å and 6 Mg (4 at 2.78 and 2 at 2.82 Å)", "In": "4 Co at 2.54 Å and 8 Mg at 3.15 Å [cuboctahedron]"}, "lowest_mixture_of_other_formulas": [{"formula": "Mg2In", "space_group": "P-62m", "share_of_atoms": 0.6, "formation_energy_eV_per_atom": -0.13, "structure_is_from": "the Materials Project"}, {"formula": "Co", "share_of_atoms": 0.4}], "energy_above_that_mixture_meV_per_atom": 160}, "structure": {"cell": {"a": 6.392, "c": 4.132}, "sites": [["Mg", "4g", 0.1664, 0.6664, 0], ["Co", "4h", 0.3784, 0.8784, 0.5], ["In", "2b", 0, 0, 0.5]], "relaxed_in": "r²SCAN", "before_relaxation": {"source": "a calculated one from the Alexandria database", "space_group": "P4/mbm", "cell": {"a": 6.395, "c": 4.096}, "sites": [["Mg", "4g", 0.1657, 0.6657, 0], ["Co", "4h", 0.3771, 0.8771, 0.5], ["In", "2b", 0, 0, 0.5]]}}, "notes_on_the_results": {"notes": ["Calculated moments can open a gap as narrow as this crystal's in one that is really a metal, as r²SCAN's do in TaSe₂, though a real gap may also be wider."]}, "run_times": {"relaxation_and_ground_state": ["The learned potential PET-OMat, first guess at the structure, which DFT may not use (10 atoms): 9 s on 4 vCPUs (AMD EPYC).", "r²SCAN single point, 13 runs: from 16 s (10 atoms, 252 k-points, light settings) to 89 s (10 atoms, 252 k-points, spin-polarised, light settings) on 4 vCPUs (Intel Xeon), summing to 7.8 min.", "r²SCAN single point, 12 runs (20 atoms, spin-polarised): from 8 s (150 k-points, light settings) to 22 s (256 k-points) on 16 vCPUs, summing to 2.7 min.", "r²SCAN relaxation, 7 runs (spin-polarised): from 15 s (10 atoms, 216 k-points, 11 steps) to 45 s (20 atoms, 108 k-points, 7 steps) on 16 vCPUs, summing to 3.2 min.", "r²SCAN single point with band energies, 3 runs (20 atoms, 108 k-points, spin-polarised): from 16 s (bands at 11 k-points) to 45 s (bands at 61 k-points) on 16 vCPUs (Intel Xeon), summing to 78 s.", "Together these used 2.5 vCPU-hours."]}}